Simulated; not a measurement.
{"formula": "NiBi2", "space_group": "Pnma", "property": "electric field gradients and quadrupole couplings", "method": {"name": "r²SCAN+rVV10", "program": "our DFT code", "known_error": "In our tests on 74 crystals, 83 quadrupole couplings of various elements lay typically 10% from the measured ones, and within 25% four times in five, though small ones can be far off."}, "notes": ["The gradients are for atoms at rest. Vzz is the tensor's principal value of largest size. A coupling is the size of eQVzz/h, for the isotope's tabulated quadrupole moment Q (Stone, IAEA, INDC(NDS)-0833, 2021, and for Bi arXiv:2503.19488). A site's number counts its element's sites in the structure's order. The gradients are calculated with harder PAW data than usual, which can change the gradients at elements other than Bi by about a tenth.", "Spin–orbit coupling is left out, which can move the gradients at and beside Bi. In our tests it moved some heavy elements' by next to nothing, and Bi's in Bi₂Se₃ by over half.", "The gradient at Ni is less sure than the known error says. In our repeats of gradients over 0.3 × 10²¹ V/m² that passed our other checks, our DFT code's and VASP's sizes differed by over a quarter at 17 of 48 sites of Ni and 12 of 44 of Ir, against 4% of all others."], "caution": "Some of these results are doubtful; see the notes after them.", "values": {"sites": {"Ni": {"Vzz_1e21_V_per_m2": -1.26, "asymmetry": 0.35, "isotope": "61Ni", "quadrupole_coupling_size_MHz": 4.92, "highest_NQR_line_MHz": 2.51}, "Bi1": {"Vzz_1e21_V_per_m2": 23.2, "asymmetry": 0.04, "Vzz_axis": "at 86° to its shortest bond (to Ni)", "isotope": "209Bi", "quadrupole_coupling_size_MHz": 237, "highest_NQR_line_MHz": 39.5}, "Bi2": {"Vzz_1e21_V_per_m2": 29.9, "asymmetry": 0.54, "Vzz_axis": "at 75° to its shortest bond (to Ni)", "isotope": "209Bi", "quadrupole_coupling_size_MHz": 305, "highest_NQR_line_MHz": 49.7}}}, "structure": {"cell": {"a": 5.544, "b": 4.031, "c": 12.54}, "sites": [["Ni", "4c", 0.1448, 0.25, 0.0211], ["Bi", "4c", 0.138, 0.25, 0.4115], ["Bi", "4c", 0.3801, 0.25, 0.6637]], "relaxed_in": "r²SCAN+rVV10", "starting_structure": "a calculated one from the Open Quantum Materials Database"}, "ground_state": {"method": "r²SCAN+rVV10", "program": "our DFT code", "energy_above_hull_meV_per_atom": 13, "magnetic_order": "none"}, "notes_on_the_results": {"notes": ["By Löwdin's projections, Bi1's p orbital along the axis of Vzz holds 0.99 electrons, and the two across it 1.07 each on average; Bi2's p orbital along the axis of Vzz holds 0.99 electrons, and the two across it 1.12 each on average. These counts move charge from anions to cations, so they compare only between sites with like neighbours, and to about 0.03 electron. In our tests an imbalance of under 0.2 electron followed the gradient poorly.", "At Ni, a coarser mesh of k-points may change the gradient by up to a quarter, or by 0.04 × 10²¹ V/m² where it is small.", "The remaining notes are on the crystal's structure and ground state.", "The crystal lies 13 meV per atom above another structure of this formula, one built by analogy with a form of NiSb₂, in space group Pnnm.", "Another structure of this formula, a measured one (COD 4003075) in space group C2/m, lies 9 meV per atom below the crystal."]}, "run_times": {"this_property": ["Our DFT code, r²SCAN+rVV10 single point with electric field gradients, 2 runs (12 atoms, 800 eV cutoff): 39 s (672 k-points) and 1.8 min (324 k-points) on 16 vCPUs.", "Our DFT code, r²SCAN+rVV10 single point (12 atoms, 324 k-points): 40 s on 16 vCPUs (Intel Xeon).", "Together these used 50 vCPU-minutes."]}}